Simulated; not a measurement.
{"formula": "HfNiSn", "space_group": "F-43m", "property": "the elastic constants, and the bulk, shear and Young's moduli", "method": {"name": "small strains, starting from the crystal as relaxed in r²SCAN+D3", "program": "our DFT code", "run_in": "r²SCAN+D3", "as_run": ["Our DFT code strained the relaxed crystal, in r²SCAN+D3."], "in_general": "The cell is strained slightly along each independent direction, its atoms are relaxed, and the elastic constants are read from the stresses, in the ground state's own method and magnetic order. The moduli are Hill's means for a dense polycrystal at 0 K. They say how a perfect crystal gives at first, and nothing of when it yields or breaks. Our DFT code, VASP or ABINIT gives the forces and stresses, and our own scripts fit the constants to them. Outside our DFT code they also relax the atoms, and they correct VASP's stress for its cutoff."}, "notes": ["Our DFT code strained the relaxed crystal, in r²SCAN+D3."], "structure": {"cell": {"a": 6.05}, "sites": [["Hf", "4a", 0, 0, 0], ["Ni", "4c", 0.25, 0.25, 0.25], ["Sn", "4b", 0.5, 0.5, 0.5]], "relaxed_in": "r²SCAN+D3", "starting_structure": "a calculated one from the Materials Project"}, "values": {"bulk_modulus_in_GPa": 143, "shear_modulus_in_GPa": 89, "Young's_modulus_in_GPa": 222}, "notes_on_the_results": {"notes": ["Elastic constants in GPa (atoms relaxed under strains of about 1%): C₁₁ = 274, C₁₂ = 76.8, C₄₄ = 83.5.", "A polycrystal, by Hill's mean: bulk modulus 143 GPa, shear modulus 89.3 GPa, Young's modulus 222 GPa, Poisson's ratio 0.24."]}, "run_times": {"this_calculation": ["Our DFT code, r²SCAN+D3 relaxation in a fixed cell for the elastic constants, 2 runs (3 atoms, 1,024 k-points, 5 steps): 46 to 47 s each on 4 vCPUs (AMD EPYC)."]}}